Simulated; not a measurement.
{"formula": "InGaF4", "space_group": "C2/c", "property": "Bader charges", "method": {"name": "r²SCAN, with Bader's analysis of the density", "program": "our DFT code", "known_error": "In our tests on over 100 crystals, our DFT code's and VASP's mean charges of an element differed by 0.01 e in the median, and by about 0.3 e at most, in perchlorates, where our DFT code's match a calculation with all the electrons."}, "notes": ["A Bader charge is not an oxidation state: in a salt it's usually smaller, and in an alloy it also counts how the atoms share the space.", "Our own script averages the atoms' charges, and gives any maximum of the density on a bond between two like atoms of a non-metal or metalloid to those atoms.", "The remaining notes are on the crystal's structure and ground state.", "The gap of a halide in r²SCAN is typically 25 to 35% too narrow, by our tests."], "structure": {"cell": {"a": 13.333, "b": 5.036, "c": 5.349, "beta": 108.03}, "sites": [["In", "4e", 0, 0.2327, 0.25], ["Ga", "4c", 0.25, 0.25, 0], ["F", "8f", 0.1131, 0.3744, 0.9171], ["F", "8f", 0.2107, 0.0458, 0.6795]], "relaxed_in": "r²SCAN", "starting_structure": "a calculated one from the Open Quantum Materials Database"}, "values": {"mean_charges_e": {"In": 0.94, "Ga": 2.21, "F": -0.79}, "mean_basin_volumes_Å3": {"In": 25.3, "Ga": 6.5, "F": 13.4}}, "ground_state": {"method": "r²SCAN", "program": "our DFT code", "energy_above_hull_meV_per_atom": 0, "magnetic_order": "none"}, "run_times": {"this_property": ["Our DFT code, r²SCAN single point with Bader charges (12 atoms, 243 k-points): 13 s on 4 vCPUs (AMD EPYC)."]}}